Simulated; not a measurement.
{"formula": "Ca2BiO2(AsO4)", "space_group": "Cmc2_1", "property": "vacancy", "of": {"defect": "As vacancy", "charge": 0}, "method": {"name": "r²SCAN supercell, relaxed in a fixed cell", "program": "dft", "known_error": "In 25 pure metals the vacancy's energy was 0.3 eV from the measured one on average and up to 1.1 eV off, and five vacancies other than O's in compounds with a gap were 0.2 to 1.1 eV too low; no alloy or metallic compound was checked, and of magnetic compounds only two oxides, whose O vacancies were 0.3 and 0.9 eV too high."}, "notes": ["It is in a supercell of 80 atoms that repeats every 10.5 Å.", "In the compound the chemical potential of As is at most its element's, and wherever it is lower, the vacancy costs less by as much.", "Only the neutral defect was calculated, though in a crystal with a gap a charged one may cost less.", "The values leave out spin–orbit coupling.", "The remaining notes are on the crystal's structure and ground state.", "With spin–orbit coupling a gap in r²SCAN is usually too narrow, so it needn't be nearer the real one than the gap without."], "structure": {"cell": {"a": 8.872, "b": 11.927, "c": 5.553}, "sites": [["Ca", "8b", 0.1973, 0.1061, 0], ["Bi", "4a", 0, 0.4099, 0.0096], ["As", "4a", 0, 0.1821, 0.4561], ["O", "4a", 0, 0.0522, 0.3276], ["O", "4a", 0, 0.1823, 0.7599], ["O", "8b", 0.1523, 0.4977, 0.7498], ["O", "8b", 0.1566, 0.2447, 0.344]], "relaxed_in": "r²SCAN", "starting_structure": "a measured one from the Crystallography Open Database"}, "values": {"formation_energy_with_its_atom_put_in_its_element_eV": 8.85, "the_same_with_no_atom_moved_eV": 12.74, "element_as": "black As (space group Cmce, not its usual form)", "change_of_net_moment_muB": 1.0}, "ground_state": {"method": "r²SCAN", "program": "dft", "energy_above_hull_meV_per_atom": 0, "magnetic_order": "none"}, "notes_on_the_results": {"notes": ["Relaxing moves the nearest atoms: 4 O by between 0.44 Å inwards and 0.04 Å outwards. That counts only the distance from the site, and the whole move is up to 1.83 Å. The distances that shorten by 0.4 Å or more, to under 3.6 Å, are 1 Ca–O from 4.02 to 2.39 Å, 1 O–O from 2.80 to 1.36 Å, 1 Ca–O from 3.96 to 2.59 Å, 1 O–O from 2.68 to 1.43 Å, 1 Ca–O from 4.53 to 3.43 Å, 1 Ca–O from 4.03 to 3.50 Å and 9 more, which may include new bonds. One further Ca atom moves by 0.8 Å.", "The crystal's gap in r²SCAN is 3.80 eV, and the vacancy leaves 6.0 electrons in it, about 0.7 eV above the valence band (from 0.4 to 1.0 eV in this cell), and 1.0 empty states in it, about 2.0 eV above the valence band.", "A learned potential (PET-OMat) gave DFT its first guess. It also pushed the atoms around this vacancy to look for other minima, and the lowest that it reached in that way led DFT to a higher form. Nine further starting structures for DFT had a new bond or two between the vacancy's anions, or one anion moved into the empty site. One of the first kind gave the lowest form. Also relaxed: the same site from a starting structure with bonded anions, 0.20 eV higher (its largest move is O's 1.62 Å, its shortest new contact is O–O at 1.33 Å and its highest filled level lies about 0.6 eV above the valence band); the same site from a starting structure with bonded anions, 0.26 eV higher (its largest move is O's 1.11 Å, its shortest new contact is O–O at 1.33 Å and its highest filled level lies about 1.0 eV above the valence band); the same site from a pushed guess, 0.32 eV higher (its largest move is O's 1.63 Å, its shortest new contact is O–O at 1.34 Å and its highest filled level lies about 0.7 eV above the valence band); the same site from a starting structure with an anion in the empty site, 0.39 eV higher; the same site from a starting structure with an anion in the empty site, 0.54 eV higher; the same site from a starting structure with bonded anions, 0.58 eV higher; the same site from a starting structure with bonded anions, 0.74 eV higher; the same site from the undistorted crystal, 0.99 eV higher.", "The remaining notes are on the crystal's structure and ground state.", "Without spin–orbit coupling, a wide gap in r²SCAN of an oxide of Bi is typically within about 10% of the measured edge of absorption."]}, "run_times": {"this_property": ["The learned potential PET-OMat, relaxations of a supercell with a vacancy (79 atoms, 1 defect position): 2.0 min on 16 vCPUs (AMD EPYC).", "r²SCAN relaxation in a fixed cell, 23 runs (8 k-points): from 39 s (79 atoms, 12 steps) to 4.0 min (79 atoms, spin-polarised, 14 steps) on 16 vCPUs (AMD EPYC), summing to 36 min.", "r²SCAN single point, 23 runs (79 atoms, spin-polarised): from 27 s to 88 s (both of those: 8 k-points) on 16 vCPUs, summing to 19 min.", "r²SCAN single point, 2 runs (20 atoms): 13 s (32 k-points) and 19 s (64 k-points) on 4 vCPUs (AMD EPYC).", "Together these used 15 vCPU-hours.", "Its runs, timed or not, include those on the perfect crystal, but not any shared ones behind its element's energy."]}}